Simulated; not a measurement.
{"formula": "Y2CrB6", "space_group": "Pbam", "property": "altermagnetism and spin splitting", "method": {"name": "r²SCAN", "program": "dft", "known_error": "Its classing of a given order agreed with a second analysis for all 137 antiferromagnets in our tests, so it is as sure as the calculated order and structure."}, "notes": ["The remaining notes are on the crystal's structure and ground state.", "r²SCAN puts the magnetic metals Cr, Fe and Co too low in energy beside many of their compounds, so one that has been made can seem unstable, most of all where that element is among its competing phases.", "r²SCAN can give a metal moments that are too large, or that the real one lacks, and can choose the wrong order."], "caution": "The crystal's structure or ground state is in some doubt; see the notes after the results.", "structure": {"cell": {"a": 9.196, "b": 11.564, "c": 3.603}, "sites": [["Y", "4g", 0.0579, 0.1296, 0], ["Y", "4g", 0.1763, 0.4146, 0], ["Cr", "4g", 0.1391, 0.6795, 0], ["B", "4h", 0.0166, 0.2886, 0.5], ["B", "4h", 0.053, 0.5672, 0.5], ["B", "4h", 0.1048, 0.9705, 0.5], ["B", "4h", 0.1317, 0.8139, 0.5], ["B", "4h", 0.2092, 0.2352, 0.5], ["B", "4h", 0.2531, 0.0817, 0.5]], "relaxed_in": "r²SCAN", "starting_structure": "a guess, made by putting other elements into a known structure and scaling its cell"}, "values": {"is_altermagnet": false, "largest_spin_moment_within_a_sphere_μB": 1.95, "best_other_order_less_best_altermagnet_meV_per_magnetic_atom": -28}, "ground_state": {"method": "r²SCAN", "program": "dft", "energy_above_hull_meV_per_atom": 35, "magnetic_order": "antiferromagnetic", "kind_of_order_is_decided_in_this_method": false}, "notes_on_the_results": {"notes": ["In the calculated order, spins are parallel out to 3.60 Å, and opposed in 2/3 of the Cr–Cr pairs at 4.88 Å and in 2/3 at 6.06 Å. The real crystal's pattern can be another.", "It isn't an altermagnet, since a translation takes one spin's atoms to the other's, which makes the two spins' bands the same at every k-point. Of the orders that were searched, the best altermagnet lies 28 meV per Cr higher. That compares the best order of each sort on the structure and k-points of the search's rougher runs, and so leaves out what each gains by relaxing. The two oppose about the same shares of the near pairs of spins, so a list of orders by those shares may show them as one.", "The remaining notes are on the crystal's structure and ground state.", "The magnetic order is undecided, since the lowest states are too close to rank with confidence."]}}